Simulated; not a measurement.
{"property": "adsorption energy", "adsorbate": "Cr(CO)6", "adsorbate_name": "hexacarbonylchromium", "adsorbate_formula": "C6CrO6", "surface": "bare Rh(111)", "series": ["Adsorption of the metal carbonyls on bare Rh(111), changing the metal", "Adsorption of Cr(CO)6 on the close-packed faces of bare metals, changing the metal"], "definition": "The energy of the slab with one adsorbate, less those of the relaxed clean slab and the free adsorbate, so that a negative one means binding. It has no zero-point, thermal or spin–orbit term.", "method": "Plane-wave PAW DFT, with a dipole correction and Gaussian smearing of 0.2 eV, extrapolated to none. r²SCAN+rVV10 relaxed the slabs at a cutoff of 570 eV with a shifted 2×2 mesh, and their energies are single points with a Γ-centred 3×3 mesh. rev-vdW-DF2 and vdW-DF2 each relaxed the lowest structure and its references again, with no search of its own (so a looser form may be lower in it) and with the slab scaled to its own lattice, at 510 eV (570 for vdW-DF2). The free adsorbate is in a box, at Γ with 0.01 eV of smearing, relaxed from a conformer that the learned potential OrbMol chose. The DFT code's cutoffs are the middle of a smooth edge, and its single points have its search for lower electronic states. The slab's runs have no spin, though r²SCAN+rVV10 would lower the clean one's free energy at this smearing by 0.10 eV by making it magnetic, which is probably an artefact.", "slab": "The slab was cut from the bulk crystal, with 4 atomic layers. The lowest 2 are held at the bulk's places. Its cell has 64 Rh, and one adsorbate on one side, which is 1.01 per nm².", "search": "The learned potential PET-MAD with D3 and another learned potential proposed poses from 240 starts and 64 further moves. DFT took a few steps in 16 trials, and went on to relax 5. The search was for the whole molecule, and didn't look for its reactions, whose products may lie much lower. Starts were put in contact, so a barrier may lie between the gas and a structure here.", "known_errors": "Against 16 measured energies of NH₃ and small organic molecules on Cu, Ag, Au and Pt, r²SCAN+rVV10 failed our check. It missed them by 0.22 eV on average (31% of their mean), always binding too strongly, and changes between like cases by 0.22 eV (42%). The other methods' errors in the energies were 11% in rev-vdW-DF2, 34% in vdW-DF2 and 55% in RPBE (4 cases). None of those adsorbates had Cr. Against the RPA on its own structures, on Cu, Ru, Mo and TiN, r²SCAN+rVV10 bound molecules more strongly by 0.42 eV on average (44%, in 38 cases), and atoms and radicals by 0.45 eV (12%, in 17). rev-vdW-DF2 did so by 21% and 13%. In 70 random cases, two searches that were at least as thorough as this one differed by over 0.05 eV in five (by up to 1.2 eV, or about 50%), and in a sixth only one of them found a minimum with the molecule whole. So a lower structure is missed in a few per cent or more. In 25 cases, 1.3 to 2 times the area moved the energy by 0.02 eV on average (1%), and 0.19 at most. On ten metallic faces two more held layers moved CO's and O's energies by 0.06 eV on average (2%), and by 0.13 at most.", "adsorption_energy_eV": {"r²SCAN+rVV10": -0.59, "rev-vdW-DF2": -0.36, "vdW-DF2": -0.39}, "agreement": "The 3 functionals agree on the sign. They span 0.23 eV, or 39% of r²SCAN+rVV10's value.", "lower_product_from_another_start": {"about": "So in r²SCAN+rVV10 the whole adsorbate is at best metastable. The barrier to this wasn't calculated and may be high, and other products may lie lower.", "binding": "It is split into C4CrO4 (bonded to the surface's Rh) and 2 × CO (bonded to the surface's Rh). Within the adsorbate 2 Cr–C bonds opened.", "energy_from_the_same_zero_eV": {"r²SCAN+rVV10": -4.52, "rev-vdW-DF2": -3.86, "vdW-DF2": -2.11}}, "log10_of_the_desorption_rate_per_s": {"about": "Only an estimate, which takes the binding energy for the barrier. Its prefactor of 1e16 per second is assumed, and could be off by two or three powers of ten. Each 0.1 eV of error in the energy is about another, and r²SCAN+rVV10 mostly binds too strongly, so the true rate is probably higher, and may lie outside the range. A reaction may come first.", "150 °C": {"r²SCAN+rVV10": 9, "range_over_the_functionals": [9, 12]}, "300 °C": {"r²SCAN+rVV10": 11, "range_over_the_functionals": [11, 13]}}, "in_r²SCAN+rVV10": {"geometry": {"about": "A bond here is a distance within 0.4 Å of the sum of two covalent radii, or 0.3 Å with H.", "binding": "No atom of it is within bonding distance of the surface, and it has no ordinary hydrogen bond.", "pair_that_comes_nearest_to_a_bond_ang": {"adsorbate O to surface Rh": 2.85}, "height_of_its_lowest_O_over_the_outermost_Rh_ang": 2.87, "largest_move_in_the_slab_but_for_H_ang": {"Rh": 0.01}, "shortest_distance_to_its_periodic_images_ang": 6.59}, "parts_of_the_energy_eV": {"straining_the_slab": 0.0, "straining_the_adsorbate": 0.02, "joining_the_two_in_those_shapes": -0.61}, "rVV10's_term_within_the_whole_eV": -0.5, "bader_charges_e": {"net_on_the_adsorbate's_atoms": -0.08}, "dipole_of_the_free_adsorbate_debye": 0.0, "work_function_clean_and_covered_eV": [5.23, 4.78], "d_band_centre_of_the_clean_site_from_the_fermi_level_eV": {"Rh": -1.91}, "other_relaxed_structures": [{"binding": "No atom of it is within bonding distance of the surface, and it has no ordinary hydrogen bond.", "energy_from_the_same_zero_eV": -0.56}], "structure": {"about": "In Å, from the slab's nearest atom, with z along the outward normal.", "cell_ang": [[10.714, 0.0, 0.0], [-5.357, 9.279, 0.0], [0.0, 0.0, 27.0]], "adsorbate": ["Cr -1.35 -2.32 4.47", "C -0.56 -0.95 3.42", "O -0.06 -0.09 2.85", "C -2.94 -2.32 3.43", "O -3.93 -2.31 2.86", "C -2.13 -3.65 5.57", "O -2.59 -4.46 6.24", "C -2.12 -0.98 5.57", "O -2.59 -0.17 6.23", "C -0.57 -3.69 3.43", "O -0.07 -4.55 2.86", "C 0.19 -2.32 5.57", "O 1.12 -2.32 6.23"], "nearest_atoms_of_the_slab": ["Rh 0.00 0.00 0.00", "Rh -4.02 -2.32 0.00", "Rh 0.00 -4.64 0.00", "Rh -1.34 -2.32 -0.02", "Rh -2.68 -4.64 -0.02", "Rh -2.68 0.00 -0.02", "Rh 1.34 -2.32 -0.02", "Rh -5.36 0.00 -0.02", "Rh -1.34 -6.96 -0.02", "Rh -1.34 2.32 -0.02"]}}, "as_the_other_functionals_relaxed_it": {"rev-vdW-DF2": {"lattice_longer_by_percent": 0.6, "distance_from_its_O_to_Rh_ang": 3.12}, "vdW-DF2": {"lattice_longer_by_percent": 4.3, "distance_from_its_O_to_Rh_ang": 3.25}}, "orbital_levels_from_the_vacuum_eV": {"about": "An empty level within 1.2 eV of the vacuum is left out.", "r²SCAN+rVV10": {"free_adsorbate": {"highest_filled": -6.6, "lowest_empty": -2.26}}}, "runs_below": "They are those on the slab with its adsorbate, and any that ran out of memory. The references' had like inputs, and are left out with their warnings. The first steps were stopped after six on purpose, which the DFT code can call a failure.", "run_times": ["relaxations with a learned potential, and not DFT (77 atoms): 40 s on one shared H100.", "search for poses with the learned potential PET-MAD-S 1.6.0 and D3 (77 atoms): 1,099 s on 16 vCPUs (Intel Xeon).", "r²SCAN+rVV10 first steps from several poses in the DFT code, 5 runs (77 atoms): 395 to 839 s each on 8 vCPUs (AMD EPYC).", "r²SCAN+rVV10 relaxation, 5 runs (77 atoms): 117 to 1,434 s each on 8 vCPUs (AMD EPYC, Intel Xeon).", "run in the DFT code that needed more memory: 526 s on 8 vCPUs (AMD EPYC).", "r²SCAN+rVV10 single point (77 atoms): 581 s on 16 vCPUs (Intel Xeon).", "r²SCAN+rVV10 single point, 2 runs (77 atoms): 456 to 912 s each on 8 vCPUs (AMD EPYC, Intel Xeon).", "rev-vdW-DF2 relaxation, 2 runs (77 atoms): 740 to 1,397 s each on 8 vCPUs (Intel Xeon).", "rev-vdW-DF2 single point, 2 runs (77 atoms): 80 to 136 s each on 8 vCPUs (AMD EPYC, Intel Xeon).", "vdW-DF2 relaxation, 2 runs (77 atoms): 313 to 370 s each on 8 vCPUs (Intel Xeon).", "vdW-DF2 single point, 2 runs (77 atoms): 198 to 263 s each on 8 vCPUs (AMD EPYC, Intel Xeon)."]}